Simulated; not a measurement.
{"formula": "C14H13AgClN5O4", "space_group": "P2_1/m", "property": "relaxed structure and formation energy", "method": {"name": "r²SCAN+rVV10", "program": "dft", "known_error": "On molecular and organic crystals with hydrogen in our tests, none with a Hubbard U, it put 14 formation energies 0.1 eV per atom below their measured enthalpies, and made volumes 5% too small, on average. Its competing phases and elements may have used any of our builds. Put on one zero, their energies agreed within 0.13 meV per atom in nine of ten, but about one magnetic run in fifty ended in another state."}, "notes": ["The hull is built from a list of measured and predicted phases of these elements, in the same method. Most of those were relaxed by a learned potential and then loosely by DFT, which in a few left the potential's cell as it was.", "In our tests the cohesive energies of 22 transition metals missed by 0.4 eV per atom on average, and a compound carries its elements' errors in proportion.", "The formation energy leaves out zero-point energy, which matters with so much hydrogen.", "An organic compound can lie far above the hull and still keep, since its bonds change only over high barriers.", "The groups are judged by their atoms' distances, and leave out bonds to metals.", "A label such as C1 counts that element's sites, in the structure's order.", "The formation energy is relative to fcc Ag, graphite, O₂ molecules, N₂ molecules, H₂ molecules and Cl₂ molecules.", "Our list of phases has no other structure of this formula, so none was compared.", "r²SCAN+rVV10 puts Cu's and Ag's filled d levels too high, so such a compound's gap is typically 0.6 to 1.1 eV too narrow, and can close."], "values": {"formation_energy_eV_per_atom": 0.021, "energy_above_hull_meV_per_atom": 510, "cohesive_energy_eV_per_atom": 4.67, "band_gap_eV": 1.72, "gap_is_direct": false, "least_direct_gap_eV": 1.73, "density_g_per_cm3": 1.95, "volume_Å3_per_atom": 10.27, "magnetic_order": "none", "covalent_groups_of_non_metals_per_formula_unit": {"C2H3N": 1, "C12H10N4": 1, "ClO4": 1}, "dimensions_of_bonding": 1, "is_polar": false, "nearest_neighbours_Å": {"C–H": 1.08, "C–N": 1.16, "C–C": 1.38, "O–Cl": 1.44, "Ag–N": 2.15}, "neighbours": {"Ag": "2 N at 2.15 Å (180° apart) and 2 O at 2.77 Å [AgN₂O₂, flat, with angles of 89, 91 and 180°]", "C1": "3 H at 1.09 Å and 1 C at 1.45 Å", "C2": "1 N at 1.16 Å and 1 C at 1.45 Å (N–C–C 179°)", "C3, C4 and C6": "1 H at 1.08 to 1.09 Å, 1 N at 1.28 to 1.35 Å and 1 C at 1.38 to 1.45 Å (N–C–C 122 to 123°)", "C5": "3 C (2 at 1.40 and 1 at 1.45 Å)", "C7 and C8": "1 H at 1.08 Å and 2 C at 1.38 to 1.40 Å (C–C–C 119°)", "O1 and O2": "1 Cl at 1.44 to 1.45 Å", "O3": "1 Cl at 1.46 Å and 1 Ag at 2.77 Å (Cl–O–Ag 131°)", "N1": "1 C at 1.16 Å", "N2": "1 C at 1.28 Å and 1 N at 1.38 Å (C–N–N 111°)", "N3": "2 C at 1.34 and 1.35 Å (119° apart) and 1 Ag at 2.15 Å", "H1, H2, H3, H4, H5, H6 and H7": "1 C at 1.08 to 1.09 Å", "Cl": "4 O (1 at 1.44, 1 at 1.45 and 2 at 1.46 Å)"}, "shortest_distances_of_other_pairs_Å": {"Ag–C": 3.04}, "lowest_mixture_of_other_formulas": [{"formula": "C", "share_of_atoms": 0.326}, {"formula": "NH4CH2O2N", "space_group": "Ibam", "share_of_atoms": 0.253, "formation_energy_eV_per_atom": -0.731, "structure_is_from": "the Materials Project"}, {"formula": "NH4HCO3", "space_group": "Pccn", "share_of_atoms": 0.197, "formation_energy_eV_per_atom": -0.965, "structure_is_from": "the Materials Project"}, {"formula": "NH4Cl", "space_group": "P-43m", "share_of_atoms": 0.158, "formation_energy_eV_per_atom": -0.706, "structure_is_from": "the Materials Project"}, {"formula": "N2", "space_group": "P4_2/mnm", "share_of_atoms": 0.04, "formation_energy_eV_per_atom": -0.047, "structure_is_from": "the Materials Project"}, {"formula": "Ag", "share_of_atoms": 0.026}], "energy_above_that_mixture_meV_per_atom": 510}, "structure": {"cell": {"a": 6.054, "b": 15.457, "c": 8.422, "beta": 98.04}, "sites": [["Ag", "2a", 0, 0, 0], ["C", "2e", 0.1281, 0.25, 0.4596], ["C", "2e", 0.8871, 0.25, 0.4407], ["C", "4f", 0.1735, 0.545, 0.3867], ["C", "4f", 0.3579, 0.09, 0.8417], ["C", "4f", 0.364, 0.5301, 0.3031], ["C", "4f", 0.3664, 0.558, 0.8033], ["C", "4f", 0.4532, 0.0517, 0.28], ["C", "4f", 0.4636, 0.6019, 0.2418], ["O", "2e", 0.6951, 0.25, 0.0111], ["O", "2e", 0.968, 0.25, 0.8347], ["O", "4f", 0.0343, 0.1735, 0.0811], ["N", "2e", 0.6946, 0.25, 0.4288], ["N", "4f", 0.0888, 0.0152, 0.4643], ["N", "4f", 0.2739, 0.0114, 0.8647], ["H", "2e", 0.1841, 0.25, 0.342], ["H", "4f", 0.1056, 0.6105, 0.3825], ["H", "4f", 0.192, 0.1921, 0.5249], ["H", "4f", 0.2801, 0.1441, 0.8936], ["H", "4f", 0.2933, 0.6202, 0.8236], ["H", "4f", 0.3826, 0.1095, 0.3247], ["H", "4f", 0.3992, 0.6663, 0.257], ["Cl", "2e", 0.9315, 0.25, 1.0016]], "relaxed_in": "r²SCAN+rVV10", "before_relaxation": {"source": "a measured one from the Crystallography Open Database", "space_group": "P2_1/m", "cell": {"a": 6.051, "b": 15.81, "c": 8.669, "beta": 97.24}, "sites": [["Ag", "2a", 0, 0, 0], ["C", "2e", 0.0949, 0.25, 0.4434], ["C", "2e", 0.8526, 0.25, 0.4339], ["C", "4f", 0.1786, 0.5448, 0.3932], ["C", "4f", 0.3522, 0.088, 0.8352], ["C", "4f", 0.3668, 0.5303, 0.3058], ["C", "4f", 0.3735, 0.5567, 0.8084], ["C", "4f", 0.449, 0.0499, 0.2754], ["C", "4f", 0.4717, 0.6, 0.2492], ["O", "2e", 0.6858, 0.25, 0.0011], ["O", "2e", 0.9598, 0.25, 0.8294], ["O", "4f", 0.0228, 0.1757, 0.0667], ["N", "2e", 0.664, 0.25, 0.429], ["N", "4f", 0.088, 0.0154, 0.4616], ["N", "4f", 0.2728, 0.0111, 0.864], ["H", "2e", 0.14, 0.25, 0.354], ["H", "4f", 0.1219, 0.6005, 0.3993], ["H", "4f", 0.153, 0.206, 0.502], ["H", "4f", 0.2841, 0.1362, 0.8746], ["H", "4f", 0.3192, 0.6115, 0.8281], ["H", "4f", 0.3828, 0.0992, 0.3122], ["H", "4f", 0.4223, 0.6556, 0.2685], ["Cl", "2e", 0.922, 0.25, 0.9904]]}}, "measured": ["Measured at 123 K: a = 6.051 Å, b = 15.810 Å, c = 8.669 Å and β = 97.24° (Kennedy et al., New Journal of Chemistry, 2005; COD 7050090). The relaxed volume is 5.2% smaller. In the measured cell, the relaxed fractional coordinates put every atom but H within 0.23 Å of its measured place, and every H within 0.37 Å. A measured place of H is often rough, above all where it was found with X-rays, which hardly see H and put it too near the atom that it is bonded to."], "notes_on_the_results": {"notes": ["DFT reaches this structure both by itself and after a learned potential has taken the relaxation's first steps. No distortion of lower symmetry was looked for, except any that an order of spins or orbitals brings, so the crystal may be unstable against one.", "Its volume ends 5% smaller than in the measured structure from which it began. The calculation leaves out thermal and zero-point expansion.", "Through its 2 O and 2 N, Ag shares corners with 2 Cl. Through its 4 O, Cl shares corners with 2 Ag. That count leaves out C.", "The strongest bonds, judged by their lengths, form chains and separate C₂H₃N and ClO₄ groups, and the shortest contact between those is O–H at 2.36 Å. Between atoms other than H it is Ag–O at 2.77 Å.", "No moments survive from a start with parallel spins.", "The band gap is indirect, from the zone-boundary point k = (0, 0, 0.5) to the zone-boundary point k = (0.5, 0, 0). The least direct gap lies at the zone-boundary point k = (0.5, 0, 0). Here k is in the reciprocal axes of the conventional cell."]}, "run_times": {"relaxation_and_ground_state": ["The learned potential PET-MAD, first guess at the structure, which DFT may not use (76 atoms): 57 s on 4 vCPUs (AMD EPYC).", "r²SCAN+rVV10 single point, 2 runs (76 atoms, 12 k-points, spin-polarised): 17 to 20 s each on 16 vCPUs (AMD EPYC).", "r²SCAN+rVV10 relaxation, 5 runs (76 atoms): from 22 s (48 k-points, 2 steps) to 58 s (12 k-points, 15 steps) on 16 vCPUs (AMD EPYC), summing to 3.1 min.", "r²SCAN+rVV10 single point with band energies, 2 runs (76 atoms, 12 k-points): 30 s (bands at 56 k-points) and 31 s (bands at 47 k-points) on 16 vCPUs (AMD EPYC).", "Together these used 79 vCPU-minutes."]}}